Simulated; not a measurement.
{"material": "ZnO with Co on 16.7% of the cation sites, stress-free", "series": ["ZnO with 8 X on cation sites, in a cell of 48 formula units, stress-free: the element X changes", "ZnO with n Co on cation sites, in a cell of 48 formula units, stress-free: the number n changes"], "method": "Plane-wave PAW DFT in our DFT code, with static nuclei, in a neutral periodic cell of 48 formula units, Zn40Co8O48. Structures were searched with the learned potential PET-MAD, which also proposed the steps, and relaxed on r²SCAN+rVV10's forces at the k-point (¼, ¼, ¼). Values in r²SCAN, PBEsol and LDA are each relaxed again in that functional, on its own lattice, and HSE06's are single points on the r²SCAN+rVV10 structures. Energies, gaps and charges are taken on four k-points that include Γ, after a search for lower electronic states, which also tries spin in the main method, and in the others if the gap is narrow. A gap is between the last filled and the first empty level there, a defect's included. The smooth cutoff is centred at 570 eV, or 510 eV in HSE06. The cell's size and c/a are free, and it keeps its hexagonal or cubic shape. The cations are in one fixed quasi-random arrangement. The moments of Co start high and parallel, and there is no Hubbard U. The search for lower states seldom changes that order, though opposed moments can lie lower, and by unlike amounts in different structures. Coordinations are Hoppe's effective ones, with their weighted bond lengths. The layered structure is the wurtzite's own cell, relaxed with each column's mean buckling held at zero, so it needn't be a minimum. Rock salt and zinc blende have a quasi-random arrangement of their own. Two cells' levels are lined up by the mean electrostatic potential at their O atoms. There is no vibrational, surface or interface energy.", "known_errors": ["The checks against measurements give mean differences, for r²SCAN+rVV10 unless another method is named. Our marks were set beforehand. A value's is in brackets, and changes between compositions or stresses have to be within 50% of their size, with 80% going the right way.", "The lattice constant a, against AlScN and GaScN films: 0.8% off on 13 values (mark 1%); the changes are 31% off; 9 of 9 go the right way. This met our marks.", "The ratio c/a, against AlScN, AlBN, GaScN and ZnMgO films: 0.9% off on 20 values (mark 1.5%); the changes are 33% off; 12 of 12 go the right way. This met our marks.", "The HSE06 gap, against AlScN, AlBN, AlYN and ZnMgO films: 12% off on 13 values (mark 10%); the changes are 39% off; 7 of 8 go the right way. This missed our marks.", "The dopant's share past which rock salt is lower than wurtzite, against where it first appears in films: 33% off on 4 values (mark 25%). This missed our marks. It's 49% against 35 to 40% in AlScN, 37% against 58% in ZnMgO, and 19% against 30% in AlCrN.", "Other dopants weren't checked, nor the effects of vacancies or strain.", "VASP's r²SCAN+rVV10 differs by 1% on 7 energies (of 339 meV per formula unit on average).", "In undoped crystals, on 33 energies (of 350 meV per formula unit on average), the differences from the RPA are 3% for r²SCAN+rVV10, 5% for r²SCAN, 9% for PBEsol, 6% for LDA and 4% for HSE06.", "A doped cell's stress-free phases are searched twice, the second time harder. So a lower form may remain.", "Another quasi-random arrangement of the dopants changed 36 energies between phases by 5% on average, and 27 meV per formula unit at most."], "doubts": ["Some of these results are doubtful; see the notes after them."], "energy_over_the_wurtzite_phase_meV_per_formula_unit": {"layered hexagonal (held flat)": {"r²SCAN+rVV10": 110.7, "r²SCAN": 122.6, "PBEsol": 126.0, "LDA": 121.0, "HSE06": 135.3, "methods_agree_on_the_sign": "yes"}, "rock salt": {"r²SCAN+rVV10": 124.0, "r²SCAN": 179.4, "PBEsol": 191.7, "LDA": 166.0, "HSE06": 231.9, "methods_agree_on_the_sign": "yes"}, "zinc blende": {"r²SCAN+rVV10": 15.0, "r²SCAN": 15.8, "PBEsol": 6.5, "LDA": -3.2, "HSE06": 22.8, "methods_agree_on_the_sign": "no"}}, "lowest_of_these": {"r²SCAN+rVV10": "wurtzite", "r²SCAN": "wurtzite", "PBEsol": "wurtzite", "LDA": "zinc blende", "HSE06": "wurtzite"}, "changes": {"from": "ZnO, stress-free", "the layered hexagonal (held flat) phase's energy over the wurtzite phase's, in meV per formula unit": {"r²SCAN+rVV10": 3.1, "r²SCAN": 3.8, "PBEsol": 4.3, "LDA": -3.4, "HSE06": 4.1, "methods_agree_on_the_sign": "no"}, "the rock salt phase's energy over the wurtzite phase's, in meV per formula unit": {"r²SCAN+rVV10": -27.7, "r²SCAN": -26.5, "PBEsol": -32.5, "LDA": -50.7, "HSE06": -31.5, "methods_agree_on_the_sign": "yes"}, "the zinc blende phase's energy over the wurtzite phase's, in meV per formula unit": {"r²SCAN+rVV10": -2.4, "r²SCAN": -2.2, "PBEsol": -7.5, "LDA": -16.4, "HSE06": -0.1, "methods_agree_on_the_sign": "too close to tell"}, "the wurtzite phase's gap, in eV": {"r²SCAN+rVV10": -1.19, "r²SCAN": -1.19, "PBEsol": -0.72, "LDA": -0.81, "HSE06": -0.64, "methods_agree_on_the_sign": "yes"}, "the wurtzite phase's last filled and first empty levels, in eV": {"HSE06": [0.72, 0.08]}}, "phases": {"wurtzite": {"search": "PET-MAD relaxed 51 starts, of which 51 kept this phase, and r²SCAN+rVV10 refined 2.", "r²SCAN+rVV10": {"a_A": 3.226, "c_A": 5.196, "c_over_a": 1.611, "mean_u": 0.3798, "least_and_most_buckling_of_a_column_A": [0.62, 0.63], "volume_per_cation_site_A3": 23.41, "by_element": {"Zn": {"coordination": 4.0, "bond_A": 1.966, "bader_charge_e": 1.29}, "Co": {"coordination": 4.0, "bond_A": 1.97, "bader_charge_e": 1.28}, "O": {"coordination": 4.0, "bond_A": 1.967, "bader_charge_e": -1.29}}, "moment_muB": 24.0}, "r²SCAN": {"a_A": 3.236, "c_A": 5.212}, "PBEsol": {"a_A": 3.223, "c_A": 5.211}, "LDA": {"a_A": 3.18, "c_A": 5.15}, "gap_eV": {"r²SCAN+rVV10": 0.02, "r²SCAN": 0.07, "PBEsol": 0.0, "LDA": 0.0, "HSE06": 1.93}}, "layered hexagonal (held flat)": {"r²SCAN+rVV10": {"a_A": 3.416, "c_A": 4.426, "c_over_a": 1.296, "mean_u": 0.5, "least_and_most_buckling_of_a_column_A": [0.0, 0.0], "volume_per_cation_site_A3": 22.37, "by_element": {"Zn": {"coordination": 4.5, "bond_A": 2.025, "bader_charge_e": 1.31}, "Co": {"coordination": 4.5, "bond_A": 2.028, "bader_charge_e": 1.3}, "O": {"coordination": 4.5, "bond_A": 2.025, "bader_charge_e": -1.31}}, "moment_muB": 24.0}, "r²SCAN": {"a_A": 3.423, "c_A": 4.452}, "PBEsol": {"a_A": 3.41, "c_A": 4.457}, "LDA": {"a_A": 3.37, "c_A": 4.387}, "gap_eV": {"r²SCAN+rVV10": 0.13, "r²SCAN": 0.17, "PBEsol": 0.0, "LDA": 0.0, "HSE06": 2.07}, "last_filled_and_first_empty_levels'_shifts_from_the_wurtzite_phase_eV": {"HSE06": [-0.07, 0.07]}}, "rock salt": {"search": "PET-MAD relaxed 51 starts, of which 51 kept this phase, and r²SCAN+rVV10 refined 2.", "r²SCAN+rVV10": {"a_A": 4.251, "volume_per_cation_site_A3": 19.2, "by_element": {"Zn": {"coordination": 6.0, "bond_A": 2.125, "bader_charge_e": 1.34}, "Co": {"coordination": 6.0, "bond_A": 2.124, "bader_charge_e": 1.33}, "O": {"coordination": 6.0, "bond_A": 2.125, "bader_charge_e": -1.34}}, "moment_muB": 24.0}, "r²SCAN": {"a_A": 4.264}, "PBEsol": {"a_A": 4.251}, "LDA": {"a_A": 4.199}, "gap_eV": {"r²SCAN+rVV10": 0.73, "r²SCAN": 0.72, "PBEsol": 0.0, "LDA": 0.0, "HSE06": 2.32}, "last_filled_and_first_empty_levels'_shifts_from_the_wurtzite_phase_eV": {"HSE06": [-0.04, 0.35]}}, "zinc blende": {"search": "PET-MAD relaxed 51 starts, of which 51 kept this phase, and r²SCAN+rVV10 refined 2.", "r²SCAN+rVV10": {"a_A": 4.538, "volume_per_cation_site_A3": 23.37, "by_element": {"Zn": {"coordination": 4.0, "bond_A": 1.965, "bader_charge_e": 1.28}, "Co": {"coordination": 4.0, "bond_A": 1.967, "bader_charge_e": 1.27}, "O": {"coordination": 4.0, "bond_A": 1.965, "bader_charge_e": -1.28}}, "moment_muB": 24.2}, "r²SCAN": {"a_A": 4.552}, "PBEsol": {"a_A": 4.539}, "LDA": {"a_A": 4.477}, "gap_eV": {"r²SCAN+rVV10": 0.01, "r²SCAN": 0.03, "PBEsol": 0.0, "LDA": 0.0, "HSE06": 1.91}, "last_filled_and_first_empty_levels'_shifts_from_the_wurtzite_phase_eV": {"HSE06": [-0.09, -0.11]}}}, "r²SCAN+rVV10_structure_of_the_wurtzite_phase": {"cell_A": [[9.678, 0.0, 0.0], [0.0, 11.175, 0.0], [0.0, 0.0, 10.391]], "fractional_positions": {"Zn": "0.9999 0.9999 0.0002; 0.1665 0.2499 0.0001; 0.0000 0.1666 0.2502; 0.1667 0.4165 0.2502; 0.9999 0.0001 0.5002; 0.1666 0.2501 0.5003; 0.9999 0.1666 0.7502; 0.1667 0.4166 0.7501; 0.0000 0.5001 0.0001; 0.1668 0.7499 0.9999; 0.0001 0.6668 0.2500; 0.1667 0.9164 0.2500; 0.0001 0.5000 0.5003; 0.1663 0.7502 0.5002; 0.0000 0.6666 0.7502; 0.1667 0.9167 0.7501; 0.3332 0.0000 0.0002; 0.4998 0.2502 0.9998; 0.3334 0.1667 0.2500; 0.5004 0.4166 0.2500; 0.4999 0.2499 0.5001; 0.3332 0.1666 0.7501; 0.3333 0.4999 0.9997; 0.4996 0.7499 0.0000; 0.5002 0.9164 0.2498; 0.5003 0.7503 0.5000; 0.4998 0.9169 0.7501; 0.8332 0.2499 0.0003; 0.6666 0.1666 0.2500; 0.6666 0.0002 0.5002; 0.8333 0.2501 0.5000; 0.6666 0.1668 0.7501; 0.8334 0.4165 0.7503; 0.6663 0.4998 0.9998; 0.8332 0.7500 0.0002; 0.8332 0.9169 0.2501; 0.6671 0.5001 0.5000; 0.8333 0.7501 0.5000; 0.6667 0.6667 0.7502; 0.8334 0.9166 0.7501", "Co": "0.3333 0.0000 0.4996; 0.5000 0.4170 0.7488; 0.3336 0.6660 0.2504; 0.3336 0.5004 0.4995; 0.3336 0.6665 0.7489; 0.6665 0.0000 0.9996; 0.8338 0.4169 0.2498; 0.6669 0.6664 0.2500", "O": "0.0001 0.0000 0.1900; 0.1666 0.2499 0.1900; 0.0000 0.1668 0.4400; 0.1666 0.4167 0.4400; 0.0000 0.0000 0.6899; 0.1665 0.2499 0.6900; 0.9998 0.1666 0.9400; 0.1665 0.4165 0.9400; 0.0006 0.5002 0.1899; 0.1667 0.7499 0.1898; 0.9999 0.6666 0.4398; 0.1662 0.9166 0.4397; 0.0000 0.5000 0.6901; 0.1662 0.7502 0.6898; 0.9999 0.6667 0.9400; 0.1665 0.9167 0.9400; 0.3334 0.0000 0.1901; 0.5000 0.2500 0.1898; 0.3332 0.1671 0.4397; 0.5005 0.4167 0.4399; 0.3332 0.0000 0.6901; 0.4998 0.2496 0.6897; 0.3332 0.1666 0.9400; 0.4999 0.4166 0.9397; 0.3335 0.4994 0.1898; 0.4998 0.7500 0.1896; 0.3333 0.6673 0.4406; 0.5004 0.9167 0.4397; 0.3327 0.4997 0.6900; 0.5004 0.7503 0.6898; 0.3332 0.6665 0.9398; 0.4995 0.9165 0.9398; 0.6666 0.0000 0.1901; 0.8333 0.2497 0.1899; 0.6666 0.1668 0.4399; 0.8335 0.4167 0.4401; 0.6667 0.0001 0.6901; 0.8333 0.2500 0.6899; 0.6665 0.1670 0.9398; 0.8333 0.4166 0.9401; 0.6666 0.4998 0.1896; 0.8336 0.7503 0.1898; 0.6666 0.6667 0.4401; 0.8333 0.9168 0.4400; 0.6672 0.5002 0.6898; 0.8333 0.7499 0.6899; 0.6666 0.6666 0.9400; 0.8336 0.9165 0.9397"}}, "notes_on_the_results": {"doubts": ["In r²SCAN+rVV10 the wurtzite phase has almost no gap, for which these k-points are few.", "In r²SCAN+rVV10 the layered phase has almost no gap, for which these k-points are few.", "In the zinc blende phase our DFT code warned of lower_energy_magnetic_state.", "In r²SCAN+rVV10 the zinc blende phase has almost no gap, for which these k-points are few."]}, "run_times": ["one phase's search with PET-MAD, and its r²SCAN+rVV10 relaxations in our DFT code, 6 runs (96 atoms): 133 to 453 s each on 8 vCPUs (AMD EPYC, AMD EPYC 9755, Intel Xeon).", "one route's r²SCAN+rVV10 relaxations and elastic bands in our DFT code, with starts and steps from PET-MAD (96 atoms): 5,246 s on 8 vCPUs (AMD EPYC 9755).", "r²SCAN+rVV10 single points in our DFT code, with a search for lower electronic states and Bader charges (96 atoms): 5,077 s on 8 vCPUs (AMD EPYC 9755).", "the phases, bands and saddle relaxed again in r²SCAN, in our DFT code, with steps from PET-MAD (96 atoms): 2,131 s on 8 vCPUs (AMD EPYC 9755).", "r²SCAN single points in our DFT code, with a search for lower electronic states (96 atoms): 4,132 s on 8 vCPUs (AMD EPYC 9755).", "the phases, bands and saddle relaxed again in PBEsol, in our DFT code, with steps from PET-MAD (96 atoms): 2,181 s on 8 vCPUs (AMD EPYC 9755).", "PBEsol single points in our DFT code, with a search for lower electronic states (96 atoms): 2,289 s on 8 vCPUs (AMD EPYC 9755).", "the phases, bands and saddle relaxed again in LDA, in our DFT code, with steps from PET-MAD (96 atoms): 4,466 s on 8 vCPUs (AMD EPYC 9755).", "LDA single points in our DFT code, with a search for lower electronic states (96 atoms): 1,433 s on 8 vCPUs (AMD EPYC 9755).", "HSE06 single points in our DFT code, with a search for lower electronic states (96 atoms): 167 s on one H100."]}